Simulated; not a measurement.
{"formula": "CaSc2Mg", "space_group": "P4mm", "property": "orbital make-up of the electronic states", "method": {"name": "r²SCAN, with Löwdin's projections of the states", "program": "our DFT code", "known_error": "In our tests on 61 crystals, our DFT code and VASP agreed within 0.05 eV on a centre and 1 point on a share nine times in ten, but another choice of orbitals often changes a share by 10 to 60% of itself, and typically moves a centre by 0.1 eV, or by 0.3 for an early metal's d and 0.7 for a metal's p."}, "notes": ["Our DFT code projects the states on free atoms' orbitals, made orthogonal by Löwdin's method, and our own script averages over energy, so counts and shares are approximate.", "A shell's centre is the mean energy of the middle 80% of its filled states, over all its element's atoms, and its marks are the means around their 10% and 90% points. Its count includes its share of the bonds, so a formally empty shell has one too.", "Energies are from the Fermi level, and states are counted down to −17 eV. A shell may have gaps between its marks, so its centre is a mean and needn't be a level. Weight in a distant band can pull a mark far out, and the centre too.", "Densities of states are of both spins, and are converged to about 5%, except beside narrow peaks and in dips. Those at the Fermi level are averaged over about 0.1 eV, so beside a steep edge they take in its tail.", "The rest of the states lies in shells that aren't named, such as most elements' outer s, or in no orbital, as between the atoms. Most metals' empty p shells aren't projected on, so their neighbours' counts and shares take in part of that weight.", "The empty d shell of Ca is projected on for the shares, and not for the counts.", "The d shells of Ca and Sc are wide enough to take in part of the neighbours' states, so their weight in the filled states and at the Fermi level can be too high.", "The remaining notes are on the crystal's structure and ground state.", "r²SCAN can give a metal moments that are too large, or that the real one lacks, and can choose the wrong order."], "caution": "The crystal's structure or ground state is in some doubt; see the notes after the results.", "structure": {"cell": {"a": 3.494, "c": 9.142}, "sites": [["Ca", "1a", 0, 0, 0], ["Sc", "1a", 0, 0, 0.481], ["Sc", "1b", 0.5, 0.5, 0.704], ["Mg", "1b", 0.5, 0.5, 0.2642]], "relaxed_in": "r²SCAN", "starting_structure": "a calculated one from the Alexandria database"}, "values": {"filled_shells": {"Sc 3d": {"electrons_per_atom": 1.9, "centre_eV": -0.86, "lower_mark_eV": -2.1, "upper_mark_eV": -0.2}}, "states_at_the_fermi_level_per_eV_per_atom": 0.8, "mean_states_per_eV_per_atom_in_ranges_from_the_fermi_level": {"−1.5 to 0 eV": 0.92, "−0.3 to 0 eV": 1.01, "0 to 0.3 eV": 1.05, "0 to 1.5 eV": 1.35}, "shares_at_the_fermi_level_percent": {"Sc 3d": 52, "Ca 3d": 20, "the rest": 27}, "states_at_the_fermi_level_per_eV_per_atom_of_its_element": {"Ca 3d": 0.66, "Sc 3d": 0.84}}, "ground_state": {"method": "r²SCAN", "program": "our DFT code", "energy_above_hull_meV_per_atom": 102, "magnetic_order": "ferromagnetic", "kind_of_order_is_decided_in_this_method": false}, "repeats": [{"of": "the analysis of the shells", "report": ["Our own script projected VASP's r²SCAN states of our DFT code's structure on free atoms' orbitals, made orthogonal by Löwdin's method, so counts and shares are approximate.", "Filled states per atom, of the shells that this analysis covers, with their centre, and in brackets their mean energies around the 10% and the 90% mark: Sc 3d, 1.9 electrons at −0.86 eV (−2.06 to −0.21).", "Energies are from the Fermi level, and states are counted down to −17 eV. A shell may have gaps between its marks, and a little weight in a distant band can pull either one far out. The d shell of Sc is wide enough to take in part of its neighbours' states, so its count can be too high."]}, {"of": "the analysis of the Fermi level", "report": ["Our own script projected VASP's r²SCAN states of our DFT code's structure on free atoms' orbitals, made orthogonal by Löwdin's method, so counts and shares are approximate.", "States at the Fermi level, per eV and per atom of each element: Ca 3d 0.654 and Sc 3d 0.831. So the states there are 21% Ca 3d, 52% Sc 3d and 27% in other orbitals. The d shells of Ca and Sc are wide enough to take in part of their neighbours' states, so their shares can be too high.", "All the states, of both spins, per eV and atom: 0.794 at the Fermi level. Below it they average 1.013 over 0.3 eV and 0.922 over 1.5 eV, and above it 1.040 and 1.347.", "Within 1.5 eV of the Fermi level, and averaged over about 0.1 eV, that density is highest (1.92) at +1.25 eV. It is lowest (0.51) at the lower end of that range."]}], "notes_on_the_results": {"notes": ["Within 1.5 eV of the Fermi level the density of states, per eV and atom and averaged over about 0.1 eV, is highest (1.93) at +1.25 eV. Within 1.5 eV of the Fermi level it is lowest (0.51) at the lower end of that range.", "The remaining notes are on the crystal's structure and ground state.", "The magnetic order is undecided, since the lowest states are too close to rank with confidence."]}, "run_times": {"this_property": ["Our DFT code, r²SCAN single point with density of states, 4 runs (4 atoms, 2,888-point k-mesh for the density of states, spin-polarised): from 23 s (1,350 k-points) to 36 s (400 k-points) on 16 vCPUs, summing to 1.9 min.", "Of these, the runs added for the analysis of the shells (methods run: r²SCAN) used 13 vCPU-minutes.", "Of these, the runs added for the analysis of the Fermi level (methods run: r²SCAN) used 17 vCPU-minutes.", "A calculation may also rest on runs that weren't added for it."]}}